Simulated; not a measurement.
{"formula": "Ca3Pt4Zn7", "space_group": "C2/m", "property": "orbital make-up of the electronic states", "method": {"name": "r²SCAN, with Löwdin's projections of the states", "program": "our DFT code", "known_error": "In our tests on 61 crystals, our DFT code and VASP agreed within 0.05 eV on a centre and 1 point on a share nine times in ten, but another choice of orbitals often changes a share by 10 to 60% of itself, and typically moves a centre by 0.1 eV, or by 0.3 for an early metal's d and 0.7 for a metal's p."}, "notes": ["Our DFT code projects the states on free atoms' orbitals, made orthogonal by Löwdin's method, and our own script averages over energy, so counts and shares are approximate.", "A shell's centre is the mean energy of the middle 80% of its filled states, over all its element's atoms, and its marks are the means around their 10% and 90% points. Its count includes its share of the bonds, so a formally empty shell has one too.", "In our tests against measurement (in arXiv:1505.05245 and arXiv:2007.11150), r²SCAN put the d states of Zn and Cd 1.6 to 3.2 eV too high.", "Energies are from the Fermi level, and states are counted down to −12 eV, or −17 for Zn 3d. A shell may have gaps between its marks, so its centre is a mean and needn't be a level. Weight in a distant band can pull a mark far out, and the centre too.", "Densities of states are of both spins, and are converged to about 5%, except beside narrow peaks and in dips. Those at the Fermi level are averaged over about 0.1 eV, so beside a steep edge they take in its tail.", "The empty d shell of Ca is projected on for the shares, and not for the counts.", "The d shell of Ca is wide enough to take in part of the neighbours' states, so its weight at the Fermi level can be too high.", "These states are calculated without spin–orbit coupling, which would split Pt 5d."], "caution": "Some of these results are doubtful; see the notes after them.", "structure": {"cell": {"a": 15.493, "b": 4.287, "c": 9.301, "beta": 124.72}, "sites": [["Ca", "2a", 0, 0, 0], ["Ca", "4i", 0.3017, 0, 0.2973], ["Pt", "4i", 0.1158, 0, 0.8292], ["Pt", "4i", 0.3337, 0, 0.7085], ["Zn", "2c", 0, 0, 0.5], ["Zn", "4i", 0.1445, 0, 0.4185], ["Zn", "4i", 0.3209, 0, 0.974], ["Zn", "4i", 0.4981, 0, 0.7112]], "relaxed_in": "r²SCAN", "starting_structure": "a calculated one from the Alexandria database"}, "values": {"filled_shells": {"Pt 5d": {"electrons_per_atom": 9.5, "centre_eV": -3.22, "lower_mark_eV": -5.0, "upper_mark_eV": -2.2}, "Zn 3d": {"electrons_per_atom": 10.0, "centre_eV": -7.4, "lower_mark_eV": -7.8, "upper_mark_eV": -6.9}}, "states_at_the_fermi_level_per_eV_per_atom": 0.39, "mean_states_per_eV_per_atom_in_ranges_from_the_fermi_level": {"−1.5 to 0 eV": 0.33, "−0.3 to 0 eV": 0.37, "0 to 0.3 eV": 0.38, "0 to 1.5 eV": 0.4}, "shares_at_the_fermi_level_percent": {"Ca 3d": 20, "Pt 5d": 13, "Zn 3d": 1, "the rest": 66}, "states_at_the_fermi_level_per_eV_per_atom_of_its_element": {"Ca 3d": 0.36, "Pt 5d": 0.18, "Zn 3d": 0.008}}, "ground_state": {"method": "r²SCAN", "program": "our DFT code", "energy_above_hull_meV_per_atom": 27, "magnetic_order": "none"}, "notes_on_the_results": {"notes": ["Within 1.5 eV of the Fermi level the density of states, per eV and atom and averaged over about 0.1 eV, is highest (0.44) at the upper end of that range. Within 1.5 eV of the Fermi level it is lowest (0.27) at −0.55 eV.", "The rest of the states lies in shells that aren't named, such as most elements' outer s, or in no orbital, as between the atoms. At the Fermi level it is so large that the named shells are a poor description. Most metals' empty p shells aren't projected on, so their neighbours' counts and shares take in part of that weight."]}, "run_times": {"this_property": ["Our DFT code, r²SCAN single point with density of states, 2 runs (14 atoms, 9×9×9 k-mesh, 17×17×17 k-mesh for the density of states): 7.5 to 7.8 min each on 16 vCPUs (AMD EPYC).", "Of these, the runs added for the analysis of the shells (methods run: r²SCAN) used 2.1 vCPU-hours.", "Of these, the runs added for the analysis of the Fermi level (methods run: r²SCAN) used 2.0 vCPU-hours.", "A calculation may also rest on runs that weren't added for it."]}}